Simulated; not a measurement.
{"formula": "MgCoAs2O7", "space_group": "P2_1/c", "property": "Bader charges", "method": {"name": "r²SCAN+U (U = 2.3 eV on Co), with Bader's analysis of the density", "program": "our DFT code", "known_error": "In our tests on over 100 crystals, our DFT code's and VASP's mean charges of an element differed by 0.01 e in the median, and by about 0.3 e at most, in perchlorates, where our DFT code's match a calculation with all the electrons."}, "notes": ["Sites are numbered by element in the order of the structure's list, and are given only where an element's atoms differ by 0.05 e or more.", "A Bader charge is not an oxidation state: in a salt it's usually smaller, and in an alloy it also counts how the atoms share the space.", "Our own script averages the atoms' charges, and gives any maximum of the density on a bond between two like atoms of a non-metal or metalloid to those atoms.", "The remaining notes are on the crystal's structure and ground state.", "In our tests on oxides, the gap in r²SCAN with a U missed measured ones by 0.5 eV on average, and was about as often too wide as too narrow.", "r²SCAN+U can choose the wrong magnetic order, or give one to a crystal that really has none."], "structure": {"cell": {"a": 7.207, "b": 8.527, "c": 9.574, "beta": 114.76}, "sites": [["Mg", "4e", 0.2319, 0.0691, 0.1132], ["Co", "4e", 0.3061, 0.0572, 0.6719], ["As", "4e", 0.0457, 0.7361, 0.7318], ["As", "4e", 0.4776, 0.7291, 0.0366], ["O", "4e", 0.0169, 0.592, 0.6059], ["O", "4e", 0.0986, 0.5925, 0.177], ["O", "4e", 0.1471, 0.2446, 0.7139], ["O", "4e", 0.2427, 0.6667, 0.9009], ["O", "4e", 0.364, 0.2414, 0.5508], ["O", "4e", 0.4504, 0.5996, 0.612], ["O", "4e", 0.4765, 0.0797, 0.3394]], "relaxed_in": "r²SCAN+U (U = 2.3 eV on Co)", "starting_structure": "a calculated one from the Alexandria database"}, "values": {"mean_charges_e": {"Mg": 1.78, "Co": 1.47, "As": 2.88, "O": -1.29}, "charges_of_unlike_sites_e": {"O1": -1.35, "O2": -1.24, "O3": -1.3, "O4": -1.25, "O5": -1.3, "O6": -1.29, "O7": -1.28}, "mean_basin_volumes_Å3": {"Mg": 4.9, "Co": 10.6, "As": 7.4, "O": 14.8}}, "ground_state": {"method": "r²SCAN+U", "program": "our DFT code", "energy_above_hull_meV_per_atom": 4, "magnetic_order": "antiferromagnetic"}, "run_times": {"this_property": ["Our DFT code, r²SCAN+U single point with Bader charges (44 atoms, 72 k-points, spin-polarised): 2.7 min on 16 vCPUs (AMD EPYC)."]}}